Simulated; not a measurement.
{"formula": "K3Ac2NpS6", "space_group": "C2/m", "property": "magnetic ground state among collinear orders", "method": {"name": "r²SCAN+rVV10", "program": "dft", "known_error": "On compounds of Ce, Yb and the actinides in our tests, it told rightly whether a magnet has a net moment or is an antiferromagnet in 29 of 41, and gave moments to 30 of 43 that have no magnetic order."}, "notes": ["The moments are spins alone, and a site's is that within a sphere whose radius is about 0.4 of its atom's shortest bond.", "The values with spin–orbit coupling rest on a further run, with no atom moved and the spins started along c. All the others leave it out. A small change in an actinide's spin doesn't show that the coupling matters little.", "A partly filled 5f shell has several states in r²SCAN, and a calculation can end in one that is up to 0.1 eV per atom above the lowest, with another gap and another ranking of the magnetic orders.", "The moments on neptunium are the spins alone, without the orbital moment, which opposes the spin and is usually as large or larger. The real moments on neptunium, and their order, may be quite different, or they may vanish.", "r²SCAN puts the filled 5f levels of neptunium too high and the empty ones too low, so the real gap may be much wider than r²SCAN's.", "With spin–orbit coupling a gap in r²SCAN+rVV10 is usually too narrow, so it needn't be nearer the real one than the gap without."], "caution": "Some of these results are doubtful; see the notes after them.", "structure": {"cell": {"a": 7.495, "b": 12.983, "c": 7.69, "beta": 108.99}, "sites": [["K", "2a", 0, 0, 0], ["K", "4g", 0, 0.333, 0], ["Ac", "4h", 0, 0.1666, 0.5], ["Np", "2d", 0, 0.5, 0.5], ["S", "4i", 0.2512, 0, 0.7138], ["S", "8j", 0.2318, 0.3398, 0.7149]], "relaxed_in": "r²SCAN+rVV10", "starting_structure": "a calculated one from the Alexandria database"}, "values": {"magnetic_order": "antiferromagnetic", "kind_of_order_is_decided_in_this_method": true, "net_moment_μB_per_formula_unit": 0.0, "site_moments_μB": {"Np": [3.67, -3.67]}, "with_spin_orbit": {"sizes_of_spin_moments_μB": {"Np": 3.53}}, "without_it_on_the_same_k_points": {"sizes_of_spin_moments_μB": {"Np": 3.67}}, "list_of_orders": [{"order": "the ground state's order (spins opposed in 2/3 of the Np–Np pairs at 7.50 Å and all at 7.69 Å)", "energy_meV_per_magnetic_atom": -1.3}, {"order": "spins opposed in 2/3 of the Np–Np pairs at 7.50 Å and none at 7.69 Å", "energy_meV_per_magnetic_atom": -1.0}, {"order": "spins opposed in none of the Np–Np pairs at 7.50 Å and all at 7.69 Å", "energy_meV_per_magnetic_atom": -0.6}, {"order": "parallel spins", "energy_meV_per_magnetic_atom": 0}]}, "ground_state": {"method": "r²SCAN+rVV10", "program": "dft", "energy_above_hull_meV_per_atom": 6}, "notes_on_the_results": {"notes": ["By their coarse meshes of k-points, the list's energies can be several meV off.", "Spins are opposed in 2/3 of the Np–Np pairs at 7.50 Å and in all at 7.69 Å. The spins form alternating (1 1 −1) layers, 5.6 Å apart. With its spins parallel, the net moment is 4.00 μB per formula unit, which counts the spin outside the spheres too. The spins lie 7.5 Å or more apart and hardly couple, so they would be paramagnetic at all but the lowest temperatures.", "This is the lowest state found from six collinear starts. The list's distances and energies, per Np, are from rougher runs with fewer k-points, on the structure relaxed from parallel spins. With the full k-points, and relaxed only where that promised a gain, this state lies 0.6 meV per Np below parallel spins. Relaxing this order promised next to no gain, so its structure is the one to which the parallel start relaxed."]}}